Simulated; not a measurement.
{"formula": "Ca4As2S", "space_group": "I-42d", "property": "second-order optical susceptibility", "method": {"name": "r²SCAN perturbation theory to third order, for the electrons at low frequency with the ions held", "program": "The DFT code, with our own scripts for the figures over directions", "known_error": "In our tests on 17 crystals with gaps over 1.5 eV in r²SCAN, a main entry was typically 15% from the one measured with infrared light and at worst 3 times it, in NaNO₂, and small entries were far rougher."}, "notes": ["The response has local fields but no excitons, and keeps r²SCAN's own gap, which is about 2.0 eV on its k-mesh, though a mesh can miss the band edges.", "d is half of χ⁽²⁾, in Voigt's notation with x, y and z along a, b and c. Symmetry, and Kleinman's at low frequency, gives the entries that aren't listed, and all change sign in the inverted crystal.", "A powder's d is Kurtz and Perry's root mean square over orientations, which ignores phase matching. The largest d is a size, without its sign.", "A direction in square brackets is a lattice vector's.", "The remaining notes are on the crystal's structure and ground state.", "The gap in r²SCAN is typically 20 to 30% too narrow, by our tests."], "values": {"powder_d_pm_per_V": 3.31, "largest_d_with_pump_and_harmonic_polarised_alike_pm_per_V": 4.52, "light_polarised_for_that_d": "along [111]", "d_pm_per_V": {"d14": 3.92}, "refractive_indices_for_light_polarised": {"across c": 2.674, "along c": 2.705}, "miller_ratio_pm_per_V": 0.014}, "structure": {"cell": {"a": 8.803, "c": 8.877}, "sites": [["Ca", "16e", 0.0694, 0.1849, 0.3102], ["As", "8d", 0.3679, 0.25, 0.125], ["S", "4a", 0, 0, 0]], "relaxed_in": "r²SCAN", "starting_structure": "a calculated one from the Alexandria database"}, "ground_state": {"method": "r²SCAN", "program": "dft", "energy_above_hull_meV_per_atom": 17, "magnetic_order": "none"}, "notes_on_the_results": {"notes": ["Miller's ratio is the powder's d over the cube of the mean linear susceptibility. The run bounds its own numerical error at 0.08 pm/V in an entry of d."]}, "run_times": {"this_property": ["r²SCAN DFPT Raman tensors and χ⁽²⁾ with their ground state (14 atoms, 3×3×3 k-mesh, 4×4×4 k-mesh for the density and further k-points of its own for the field's response): 1.9 min on 16 vCPUs (Intel Xeon)."]}}